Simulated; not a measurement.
{"formula": "FeS2", "space_group": "Pa-3", "property": "lattice thermal conductivity", "of": {"temperature_K": 600}, "method": {"name": "the phonons' Boltzmann equation with three-phonon, four-phonon and isotope scattering, and wave-like tunnelling between branches, on forces from r²SCAN", "program": "The DFT code, phono3py 4.13 and FourPhonon 1.3, with our own scripts for the force constants", "known_error": "In our test of r²SCAN near 300 K on 44 crystals that are bonded in three dimensions, it lay typically 13% above single crystals' measured values and 50% above polycrystals', and one in ten was off by a factor of 2."}, "notes": ["The conductivity is a mean over directions, for the perfect lattice as it is at 0 K, whether or not that survives to this temperature.", "The force constants were fitted to the forces in 62 randomly displaced supercells, with Born charges found by perturbation theory with r²SCAN.", "The strongest bonds set the cubic forces' share, which says little of a loosely held atom.", "The carriers' medians are weighted by the heat that each mode carries, and that of the free path needn't be the product of the other two. These medians follow whichever modes still carry the heat, so more scattering can raise them.", "Branches are counted from the lowest at each wavevector.", "The phonons' mesh has 729 wavevectors, and a listed mode's share of the heat is that of all its equivalent wavevectors together. The modes nearest Γ also stand for the longer waves that the mesh misses, so their shares, and those of the lowest frequencies, depend on the mesh.", "Tunnelling between branches is in the conductivity, and is left out of the shares of the heat and of the medians.", "The grains' walls are taken to scatter every phonon.", "Wavevectors q are in the reciprocal axes of the conventional cell.", "The remaining notes are on the crystal's structure and ground state.", "A real form can lie above another if it is made at high pressure or temperature. DFT can also misrank two forms, as r²SCAN puts rutile above anatase, and hcp Co above bcc."], "values": {"conductivity_W_per_m_K": 20, "isotopically_pure_conductivity_W_per_m_K": 20, "conductivity_in_100_nm_grains_W_per_m_K": 15, "frequency_below_which_heat_is_carried_in_100_nm_grains_cm-1": {"50%": 188, "90%": 318}, "percent_of_heat_by_the_lowest_three_branches_in_100_nm_grains": 53, "lattice_thermal_diffusivity_mm2_per_s": 6.6, "isochoric_heat_capacity_MJ_per_m3_K": 2.99, "heat_carriers": {"median_free_path_nm": 22, "median_speed_km_per_s": 4.2, "median_lifetime_ps": 5.7, "percent_of_heat_capacity_that_carries_half_the_heat": 5.1}, "frequency_below_which_heat_is_carried_cm-1": {"50%": 180, "90%": 311}, "percent_of_heat_by_frequency_cm-1": {"0 to 50": 4, "50 to 100": 14, "100 to 150": 19, "150 to 200": 22, "200 to 250": 17, "250 to 300": 10, "300 to 350": 10, "over 350": 3}, "percent_of_heat_by_branch": {"1": 21, "2": 19, "3": 18, "4": 6, "5": 7, "6": 3, "7 to 36": 26}, "modes_that_carry_the_most_heat": [{"branch": 3, "at": "q = (1/9, 1/9, 0)", "equivalent_wavevectors": 12, "frequency_cm-1": 78, "speed_km_per_s": 7.9, "lifetime_ps": 11, "percent_of_heat": 2.3}, {"branch": 3, "at": "q = (1/9, 0, 0)", "equivalent_wavevectors": 6, "frequency_cm-1": 61, "speed_km_per_s": 8.8, "lifetime_ps": 11, "percent_of_heat": 1.8}, {"branch": 1, "at": "q = (1/9, 1/9, 0)", "equivalent_wavevectors": 12, "frequency_cm-1": 47, "speed_km_per_s": 4.9, "lifetime_ps": 20, "percent_of_heat": 1.7}, {"branch": 3, "at": "q = (2/9, 1/9, 1/9)", "equivalent_wavevectors": 24, "frequency_cm-1": 133, "speed_km_per_s": 7.3, "lifetime_ps": 5.3, "percent_of_heat": 1.6}, {"branch": 2, "at": "q = (1/9, 0, 0)", "equivalent_wavevectors": 6, "frequency_cm-1": 34, "speed_km_per_s": 4.9, "lifetime_ps": 29, "percent_of_heat": 1.4}, {"branch": 3, "at": "q = (2/9, 2/9, 1/9)", "equivalent_wavevectors": 24, "frequency_cm-1": 156, "speed_km_per_s": 6.7, "lifetime_ps": 5.7, "percent_of_heat": 1.3}, {"branch": 1, "at": "q = (1/9, 0, 0)", "equivalent_wavevectors": 6, "frequency_cm-1": 33, "speed_km_per_s": 4.8, "lifetime_ps": 28, "percent_of_heat": 1.3}, {"branch": 3, "at": "q = (1/9, 1/9, 1/9)", "equivalent_wavevectors": 8, "frequency_cm-1": 92, "speed_km_per_s": 7.5, "lifetime_ps": 11, "percent_of_heat": 1.3}], "heat_capacity_weighted_anharmonic_linewidth_percent_of_frequency": 0.5, "cubic_forces_at_classical_thermal_displacements_percent_of_harmonic": 14, "four_phonon_percent_of_heat_carrying_phonons_scattering": 13, "tunnelling_percent_of_conductivity": 2}, "structure": {"cell": {"a": 5.403}, "sites": [["Fe", "4a", 0, 0, 0], ["S", "8c", 0.385, 0.385, 0.385]], "relaxed_in": "r²SCAN", "starting_structure": "a measured one from the Crystallography Open Database"}, "measured": ["The measured thermal conductivity of the lattice is 47.8 W/(m K), at room temperature, on a single crystal (quoted by Mukherjee and Subedi, arXiv:2411.04771, 2024).", "Defects scatter too, so a real sample's value tends to lie below a perfect crystal's."], "ground_state": {"method": "r²SCAN", "program": "dft", "energy_above_hull_meV_per_atom": 11, "magnetic_order": "none"}, "notes_on_the_results": {"notes": ["The conductivity would be 22% higher without four-phonon scattering, and 1% lower in the relaxation-time approximation.", "Our own correction for the longest sound waves, which phono3py's mesh samples poorly, gives 5% of the conductivity.", "By the fitted force constants, the lowest optical mode at Γ is 219 cm⁻¹, with 70% of its kinetic energy on Fe and 30% on S; and the lowest mode of the waves that double the cell, at X, is 142 cm⁻¹, moving the atoms mostly across the wavevector, with 51% of its kinetic energy on S and 49% on Fe.", "A separate calculation of its harmonic spectrum, by frozen waves, found no imaginary mode at its own wavevectors.", "The remaining notes are on the crystal's structure and ground state.", "The crystal lies 11 meV per atom above another structure of this formula, a measured one (COD 9013067) in space group Pnnm.", "At its size, the gap in r²SCAN is typically 20 to 40% too narrow, by our tests, and can be under half the real one."]}, "run_times": {"this_property": ["Drawing of randomly displaced supercells: 1 s on 4 vCPUs (AMD EPYC).", "r²SCAN single point, 53 runs: from 10 s (36 atoms, 9 k-points) to 64 s (48 atoms, 12 k-points) on 4 vCPUs, summing to 26 min.", "r²SCAN single point (60 atoms, 12 k-points): 3 s on one H100 GPU.", "r²SCAN single point, 12 runs: from 5 s (36 atoms, 18 k-points) to 56 s (60 atoms, 12 k-points) on 16 vCPUs, summing to 3.0 min.", "r²SCAN DFPT permittivity and Born charges with their ground state (12 atoms, 128 k-points, further k-points of its own for the field's response): 75 s on 4 vCPUs (AMD EPYC 7R43).", "phono3py and FourPhonon, phonon Boltzmann transport with three-phonon scattering and randomly sampled four-phonon processes, after a fit of force constants to given forces (12 atoms, 729 three-phonon q-points): 92 s on 16 vCPUs (Intel Xeon).", "Together these used 3.0 vCPU-hours and 3 s of an H100."]}}